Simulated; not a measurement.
{"formula": "Hg3UTe2Br6", "space_group": "C2/m", "property": "electric field gradients and quadrupole couplings", "method": {"name": "r²SCAN+U (U = 1 eV on uranium)", "program": "dft", "known_error": "These runs use the DFT code's usual PAW data, as the ground state did."}, "notes": ["The gradients are for atoms at rest. Vzz is the tensor's principal value of largest size. A coupling is the size of eQVzz/h, for the isotope's tabulated quadrupole moment Q (Stone, IAEA, INDC(NDS)-0833, 2021). A site's number counts its element's sites in the structure's order.", "Spin–orbit coupling is left out, which can move the gradients at and beside Hg, U and Te. In our tests it moved some heavy elements' by next to nothing, and Bi's in Bi₂Se₃ by over half.", "The gradients are those of the magnetic state, whose order, uneven filling of the orbitals or slight distortion can give a site a gradient or an asymmetry that the structure's symmetry forbids. Where it makes a site's atoms differ, the largest is given. An NQR line leaves out the hyperfine field of that order, which would split it.", "The remaining notes are on the crystal's structure and ground state.", "The ground state's moments on uranium are the spins alone, without the orbital moments that spin–orbit coupling brings. The real moments on uranium, and their order, may be quite different, or they may vanish.", "In our tests on UO₂, CeO₂ and CeF₃, the gap in r²SCAN+U was about 1 to 3 eV too narrow (against the measured gaps in Chen and Kaltsoyannis, J. Phys. Chem. C 126, 11426, 2022; Lukens et al., Chemical Science, 2023; and Itoh et al., Journal of Luminescence, 2009).", "With spin–orbit coupling a gap in r²SCAN+U is usually too narrow, so it needn't be nearer the real one than the gap without.", "r²SCAN+U can choose the wrong magnetic order, or give one to a crystal that really has none."], "caution": "The crystal's structure or ground state is in some doubt; see the notes after the results.", "structure": {"cell": {"a": 16.521, "b": 8.022, "c": 7.162, "beta": 115.43}, "sites": [["Hg", "2a", 0, 0, 0], ["Hg", "4e", 0.25, 0.25, 0], ["U", "2d", 0, 0.5, 0.5], ["Te", "4i", 0.1827, 0, 0.15], ["Br", "4i", 0.4061, 0, 0.0623], ["Br", "8j", 0.1119, 0.2502, 0.4804]], "relaxed_in": "r²SCAN+U (U = 1 eV on uranium)", "starting_structure": "a calculated one from the Alexandria database"}, "values": {"sites": {"Hg1": {"Vzz_1e21_V_per_m2": -56.8, "asymmetry": 0.14, "Vzz_axis": "towards a neighbouring Te", "isotope": "201Hg", "quadrupole_coupling_size_MHz": 532, "highest_NQR_line_MHz": 267}, "Hg2": {"Vzz_1e21_V_per_m2": -49.0, "asymmetry": 0.31, "Vzz_axis": "towards a neighbouring Te", "isotope": "201Hg", "quadrupole_coupling_size_MHz": 459, "highest_NQR_line_MHz": 233}, "U": {"Vzz_1e21_V_per_m2": null}, "Te": {"Vzz_1e21_V_per_m2": -34.7, "asymmetry": 0.49}, "Br1": {"Vzz_1e21_V_per_m2": 5.46, "asymmetry": 0.15, "isotope": "79Br", "quadrupole_coupling_size_MHz": 40.8, "highest_NQR_line_MHz": 20.5}, "Br2": {"Vzz_1e21_V_per_m2": -9.72, "asymmetry": 0.56, "isotope": "79Br", "quadrupole_coupling_size_MHz": 72.5, "highest_NQR_line_MHz": 38.1}}}, "ground_state": {"method": "r²SCAN+U", "program": "dft", "energy_above_hull_meV_per_atom": 32, "magnetic_order": "ferromagnetic", "kind_of_order_is_decided_in_this_method": false}, "notes_on_the_results": {"notes": ["In 10²¹ V/m², Vzz comes out as +7.58 (asymmetry 0.09) at U. That isn't given as a value, since the f shell may be partly filled, and this calculation can't be relied on for which of its orbitals are filled.", "We haven't compared a gradient at Hg1 and Hg2 with measurement, so the known error doesn't cover it.", "The remaining notes are on the crystal's structure and ground state.", "The magnetic order is undecided, since the lowest states are too close to rank with confidence. The spins lie 7.2 Å or more apart and hardly couple, so they would be paramagnetic at all but the lowest temperatures.", "The gap depends on the order: in r²SCAN+U and on the same k-points, another state, with opposed spins and no net moment, has a gap that is 0.09 eV wider.", "The electrons with a U may settle in several states, and this is the lowest that a search found in this cell."]}, "run_times": {"this_property": ["r²SCAN+U single point with electric field gradients (12 atoms, 128 k-points, spin-polarised): 5.7 min on 4 vCPUs (Intel Xeon)."]}}